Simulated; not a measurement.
{"formula": "TbZn3", "space_group": "Pnma", "property": "surface energy and work function", "of": {"face": "(0 0 1)", "termination": "Tb, with Zn at 0.12 Å beneath it as cut"}, "method": {"name": "r²SCAN on a slab", "program": "our DFT code", "known_error": "In our r²SCAN tests, work functions were 0.2 eV too low on average and up to 0.7 (37 faces of 16 crystals), and five elements' mean surface energies within 21% of measurement; compounds' are untested."}, "notes": ["The surface stress is rough: in our test on one face of a metal, it went from 0.8 to 1.9 N/m with the mesh and the thickness.", "The cut breaks 34.6 Tb–Zn (2.98 to 3.42 Å) and 6.9 Zn–Zn (2.60 Å) bonds per nm², for the two new faces together.", "The slab is bare and stoichiometric. A learned potential (PET-OMat) chose its cut and starting positions, from which r²SCAN relaxed it. A reconstruction may have been missed, and no other thickness was tried.", "The remaining notes are on the crystal's structure and ground state.", "Tb is calculated as trivalent, with its 4f electrons held in the core, so their moment and levels are left out. Its PAW file is pslibrary's, regenerated with an added f projector that was set by agreement with VASP."], "structure": {"cell": {"a": 6.642, "b": 4.354, "c": 9.982}, "sites": [["Tb", "4c", 0.2192, 0.25, 0.1594], ["Zn", "4c", 0.0852, 0.25, 0.8531], ["Zn", "4c", 0.2777, 0.25, 0.4549], ["Zn", "4c", 0.4637, 0.25, 0.8942]], "relaxed_in": "r²SCAN", "starting_structure": "a calculated one from the Materials Project", "slab": {"atoms": 32, "thickness_A": 20.0, "surface_cell": {"a": 4.35, "b": 6.64, "gamma": 90.0}}}, "values": {"surface_energy_J_per_m2": 1.27, "work_function_eV": 3.23, "tensile_surface_stress_averaged_over_directions_N_per_m": 0.6, "outer_atoms_move_out_from_slab_middle_A": {"Tb": -0.06}}, "ground_state": {"method": "r²SCAN", "program": "our DFT code", "energy_above_hull_meV_per_atom": 0, "magnetic_order_without_4f_moments": "none"}, "run_times": {"this_property": ["The learned potential PET-OMat, first guess at the structure, which DFT may not use (16 atoms): 9 s on 4 vCPUs (AMD EPYC).", "The learned potential PET-OMat, screening and relaxations of candidate slabs, 3 runs (at most 112 atoms): from 64 s (1 face) to 3.5 min (14 faces) on 16 vCPUs, summing to 5.8 min.", "Our DFT code, r²SCAN relaxation in a fixed cell, 6 runs (cell with vacuum): from 36 s (32 atoms, 36 k-points, 5 steps) to 7.0 min (64 atoms, 20 k-points, 5 steps) on 16 vCPUs, summing to 11 min.", "Our DFT code, r²SCAN single point, 10 runs: from 17 s (16 atoms, 819 k-points) to 2.6 min (64 atoms, 42 k-points, cell with vacuum) on 16 vCPUs, summing to 8.3 min.", "Together these used 6.7 vCPU-hours.", "These runs were for 6 cuts of its faces together."]}}